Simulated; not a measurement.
{"formula": "Cu2Ge3Te4", "space_group": "C2/m", "property": "electric field gradients and quadrupole couplings", "method": {"name": "r²SCAN+rVV10", "program": "dft", "known_error": "In our tests on 74 crystals, 83 quadrupole couplings of various elements lay typically 10% from the measured ones, and within 25% four times in five, though small ones can be far off."}, "notes": ["The gradients are for atoms at rest. Vzz is the tensor's principal value of largest size. A coupling is the size of eQVzz/h, for the isotope's tabulated quadrupole moment Q (Stone, IAEA, INDC(NDS)-0833, 2021). A site's number counts its element's sites in the structure's order.", "Spin–orbit coupling is left out, which can move the gradients at and beside Te. In our tests it moved some heavy elements' by next to nothing, and Bi's in Bi₂Se₃ by over half.", "The remaining notes are on the crystal's structure and ground state.", "r²SCAN+rVV10 puts Cu's and Ag's filled d levels too high, so such a compound's gap is typically 0.6 to 1.1 eV too narrow, and can close."], "caution": "Some of these results are doubtful; see the notes after them.", "structure": {"cell": {"a": 13.747, "b": 4.232, "c": 9.433, "beta": 127.75}, "sites": [["Cu", "4i", 0.3038, 0, 0.5918], ["Ge", "2a", 0, 0, 0], ["Ge", "4i", 0.3741, 0, 0.2357], ["Te", "4i", 0.0662, 0, 0.36], ["Te", "4i", 0.3167, 0, 0.8966]], "relaxed_in": "r²SCAN+rVV10", "starting_structure": "a calculated one from the Alexandria database"}, "values": {"sites": {"Cu": {"Vzz_1e21_V_per_m2": -1.77, "asymmetry": 0.75, "Vzz_axis": "along b", "isotope": "63Cu", "quadrupole_coupling_size_MHz": 9.41, "highest_NQR_line_MHz": 5.13}, "Ge1": {"Vzz_1e21_V_per_m2": -3.89, "asymmetry": 0.09, "isotope": "73Ge", "quadrupole_coupling_size_MHz": 18.4, "highest_NQR_line_MHz": 3.07}, "Ge2": {"Vzz_1e21_V_per_m2": -4.51, "asymmetry": 0.34, "isotope": "73Ge", "quadrupole_coupling_size_MHz": 21.4, "highest_NQR_line_MHz": 3.53}, "Te1": {"Vzz_1e21_V_per_m2": -14.5, "asymmetry": 0.46}, "Te2": {"Vzz_1e21_V_per_m2": -2.2, "asymmetry": 0.97}}}, "ground_state": {"method": "r²SCAN+rVV10", "program": "dft", "energy_above_hull_meV_per_atom": 125, "magnetic_order": "none"}, "notes_on_the_results": {"notes": ["By Löwdin's projections, Cu's d orbitals hold 9.83 electrons, and dxy + dx²−y² − (dxz + dyz)/2 − dz² is +0.01, with z along the axis of Vzz. These counts move charge from anions to cations, so they compare only between sites with like neighbours, and to about 0.03 electron. A positive imbalance makes Vzz more positive, but uneven p orbitals, which aren't counted, often outweigh it.", "Where the asymmetry is near 1, Vzz's sign and axis say little."]}, "run_times": {"this_property": ["r²SCAN+rVV10 single point with electric field gradients (9 atoms, 200 k-points): 10 s on 16 vCPUs (AMD EPYC).", "r²SCAN+rVV10 single point (9 atoms, 200 k-points): 14 s on 16 vCPUs (AMD EPYC).", "Together these used 6.4 vCPU-minutes."]}}